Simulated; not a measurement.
{"formula": "CrS2", "space_group": "R3m", "property": "one free layer's structure and bands, and the energy to peel it off the crystal", "method": {"name": "r²SCAN+rVV10, with HSE06 for the gap that is marked so", "program": "dft", "known_error": "Layers with moments or a Hubbard U are all but untested against measurement, and in our tests of r²SCAN+rVV10 on others its exfoliation energies lay within the wide scatter of measurements for three crystals and 35% under the one measurement for a fourth, the gaps of 11 monolayers were on average a fifth narrower than tunnelling spectra give on a substrate (which itself narrows them), and the ionisation energies of three dichalcogenides were within 0.15 eV of the usual values on a substrate, so that with the narrow gaps their affinities came out 0.4 to 0.6 eV too large, while wide-gap BN's ionisation energy was 1.5 eV too small. Those tests were all without HSE06."}, "notes": ["The gap is called direct or indirect in the zone of the layer's magnetic cell.", "X lies along the layer's a, and Y along its b.", "Here k is in the reciprocal vectors of the layer's cell.", "The layer's values leave out spin–orbit coupling.", "The free layer keeps the order of spins that it has within the crystal, and no other was tried.", "The crystal's spins or orbitals distort it. The bulk structure given here averages that out, but the layer keeps it, and its strain and contacts are counted from the distorted crystal.", "The shortest contact between the crystal's layers is S–S.", "The layer was relaxed with about 14 Å of vacuum between its images, keeping its symmetry, and wasn't tested for distortions or unstable vibrations. Its cell is converged to about 0.3% by its stress, with any steps made between relaxations in fixed cells.", "The space group and the ground state are the bulk crystal's, as are the sizes of the errors in the later notes, though their warnings about the method hold for the layer too.", "The remaining notes are on the crystal's structure and ground state.", "Without a U, the gap in r²SCAN+rVV10 of a compound with moments on an open d shell can be several times too narrow.", "r²SCAN+rVV10 can choose the wrong magnetic order, or give one to a crystal that really has none."], "caution": "Some of these results are doubtful; see the notes after them.", "structure": {"free_layer": {"layer_group_in_its_standard_setting": "cm2m", "cell": {"a": 5.359, "b": 6.237, "gamma": 90.0}, "columns": ["element", "x", "y", "height_Å", "moment_within_its_sphere_μB"], "atoms": [["Cr", 0.1667, 0.0, 0.0, 1.54], ["Cr", 0.1667, 0.5, 0.0, -1.54], ["Cr", 0.6667, 0.25, 0.0, 1.54], ["Cr", 0.6667, 0.75, 0.0, -1.54], ["S", 0.3321, 0.25, -1.455, -0.05], ["S", 0.3321, 0.75, -1.455, 0.05], ["S", 0.8321, 0.0, -1.455, -0.05], ["S", 0.8321, 0.5, -1.455, 0.05], ["S", 0.3321, 0.25, 1.455, -0.05], ["S", 0.3321, 0.75, 1.455, 0.05], ["S", 0.8321, 0.0, 1.455, -0.05], ["S", 0.8321, 0.5, 1.455, 0.05]], "relaxed_in": "r²SCAN+rVV10"}, "bulk_crystal": {"cell": {"a": 3.111, "c": 18.145}, "sites": [["Cr", "3a", 0, 0, 0], ["S", "3a", 0, 0, 0.2533], ["S", "3a", 0, 0, 0.4134]], "relaxed_in": "r²SCAN+rVV10", "starting_structure": "a calculated one from the Alexandria database"}}, "values": {"exfoliation_energy_meV_per_Å2": 22.1, "exfoliation_energy_meV_per_atom": 62, "layer_band_gap_eV": 0.8, "layer_gap_is_direct": null, "layer_least_direct_gap_eV": 0.86, "layer_least_direct_gap_at": "a point 0.8 of the way from Γ to Y", "layer_band_gap_hse06_eV": 1.18, "layer_ionisation_energy_eV": 6.35, "layer_electron_affinity_eV": 5.55, "layer_magnetic_order": "antiferromagnetic", "layer_thickness_between_outermost_nuclei_Å": 2.91, "layer_strain_when_freed_percent": -0.2, "layer_spacing_in_the_crystal_Å": 6.05, "shortest_contact_between_layers_Å": 3.61}, "ground_state": {"method": "r²SCAN+rVV10", "program": "dft", "energy_above_hull_meV_per_atom": 177, "magnetic_order": "antiferromagnetic"}, "notes_on_the_results": {"notes": ["The layer's gap comes out indirect, with its valence top at a point 0.6 of the way from Γ to Y and its conduction bottom at a point near k = (0.23, 0.5), but by under 0.1 eV, too little for the method to settle.", "In HSE06, by the DFT code, at the same positions and without spin–orbit coupling, the layer's gap is 1.18 eV. The crystal's gap in HSE06 is 1.04 eV.", "The cell given is the layer's magnetic one, with 4 times the area of its chemical cell.", "The remaining notes are on the crystal's structure and ground state.", "Another structure of this formula, one from the Materials Project in space group P-3m1, lies 56 meV per atom below the crystal.", "A non-collinear magnetic order, of which none was calculated, is likely to be lower.", "In its magnetic order, a distortion strains the crystal by up to 0.4%, which is averaged out in the structure that is given."]}, "run_times": {"this_property": ["r²SCAN+rVV10 single point, 4 runs (12 atoms, spin-polarised): from 13 s (30 k-points, cell with vacuum) to 26 s (180 k-points) on 16 vCPUs (AMD EPYC), summing to 88 s.", "r²SCAN+rVV10 single point (12 atoms, 30 k-points, spin-polarised, cell with vacuum): 40 s on 4 vCPUs (AMD EPYC).", "r²SCAN+rVV10 relaxation in a fixed cell, 4 runs (12 atoms, 30 k-points, spin-polarised, cell with vacuum): from 11 s (3 steps) to 19 s (4 steps) on 16 vCPUs (AMD EPYC), summing to 56 s.", "r²SCAN+rVV10 single point with band energies, 2 runs (12 atoms, 30 k-points, spin-polarised, cell with vacuum): 23 s (bands at 36 k-points) and 30 s (bands at 67 k-points) on 16 vCPUs (AMD EPYC).", "HSE06 single point with band energies, 2 runs (12 atoms, spin-polarised): 61 s (12 k-points, bands at 3 k-points, cell with vacuum) and 79 s (48 k-points, bands at 4 k-points) on 16 vCPUs (AMD EPYC).", "PBEsol+U single point, 5 runs (12 atoms, spin-polarised): from 9 s to 11 s (both of those: 15 k-points) on 4 vCPUs (AMD EPYC), summing to 51 s.", "HSE06 single point, 2 runs (12 atoms, spin-polarised): 3.3 min (12 k-points, cell with vacuum) and 3.8 min (48 k-points) on 16 vCPUs (AMD EPYC).", "PBEsol+U search for the lowest filling of the orbitals (12 atoms, 15 k-points, spin-polarised, light settings): 9 s on 4 vCPUs (AMD EPYC).", "Together these used 3.5 vCPU-hours."]}}